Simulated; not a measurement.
{"title": "SiH₂Cl₂(g) → SiHCl₂* + H*, at the two atoms of one dimer (bare Ge and bare Ge) on Si₀.₅Ge₀.₅(001)-2×1, strained to the lattice of Si (−2.0%)", "sort": "dissociative adsorption", "process": "epitaxy on Si₀.₅Ge₀.₅ from the vapour, or its doping, pretreatment or contamination", "equation": "SiH₂Cl₂(g) → SiHCl₂* + H*", "surface": "Si₀.₅Ge₀.₅(001)-2×1, strained to the lattice of Si (−2.0%): rows of dimers, eight to a cell. It is clean. The site is the two atoms of one dimer (Ge and Ge), which are bare. In the equation, * marks a group on the surface.", "molecules": ["dichlorosilane"], "series": [{"series": "dissociative adsorption, as the crystal changes (reaction: SiH₂Cl₂(g) → SiHCl₂* + H*; face: (001)-2×1; cover of the other sites: none; strain: that of growth on Si; at the two atoms of one dimer (bare Ge and bare Ge))", "what_changes": "the crystal", "here": "Si₀.₅Ge₀.₅"}, {"series": "dissociative adsorption, as the site's atoms change (reaction: SiH₂Cl₂(g) → SiHCl₂* + H*; crystal: Si₀.₅Ge₀.₅; face: (001)-2×1; cover of the other sites: none; site: the two atoms of one dimer; strain: that of growth on Si)", "what_changes": "the site's atoms", "here": "at the two atoms of one dimer (bare Ge and bare Ge)"}, {"series": "dissociative adsorption, as the reaction changes (crystal: Si₀.₅Ge₀.₅; face: (001)-2×1; cover of the other sites: none; strain: that of growth on Si; at the two atoms of one dimer (bare Ge and bare Ge))", "what_changes": "the reaction", "here": "SiH₂Cl₂(g) → SiHCl₂* + H*"}], "method": {"slab": "The slab has 7 atomic layers, and was built, before its strain, at the weighted mean of the r²SCAN+rVV10 lattice constants of Si and Ge. Its atoms are in one fixed random arrangement, apart from the site's, and other arrangements would give other values. Its lowest two layers are held, as is the underside's ending of H. The top's reconstruction and cover were chosen, and weren't tested against others. For this record DFT relaxed all but the 64 held atoms of the slab's 144 (Ge₅₇Si₅₅H₃₂), in a periodic cell of 15.37 by 15.37 Å at 90° (2.36 nm²) that is 27.5 Å high.", "dft": "Plane-wave PAW DFT in our DFT code, with a cutoff of 510 eV (around which the plane waves fade out), the single k-point (0.25, 0.25), Gaussian smearing of 0.02 eV and a dipole correction. Each gas is one molecule in a box, at the same cutoff. Structures were converged on r²SCAN+rVV10's own forces, to 0.03 eV/Å unless a doubt says otherwise, by our optimiser, in which a learned potential only chooses the next point. Each energy is then a single point with a search for lower electronic states, magnetic ones included. The values in HSE06-D3(BJ), rev-vdW-DF2 and RPBE are such single points on r²SCAN+rVV10's structures, and not those methods' own minima or saddles. RPBE has no dispersion term, so can put a state that dispersion binds, as it does a large adsorbed molecule, far too high.", "search": "Paths were searched with the potential PET-MAD (PET-MAD-S 1.6, learned from r²SCAN without spin), with D3(BJ) added. From 2 choices of reacting atoms it relaxed 210 poses with the bonds half made, tried to climb from 29 of them to saddles, and drove the bonds from 20 other starts, and found 13 paths, repeats included. Some of those tries were on this slab with its other bare atoms of group IV capped by H, since the potential can let them catch the fragments. A saddle from there was only a first guess on the bare slab. 3 of the lowest paths were then tried in DFT. The record gives one that runs downhill from the gas if there is one, and otherwise the lowest, preferring those without side reactions. Each saddle has a negative curvature in DFT, and was followed down on both sides. A lower path, or another reaction altogether, may exist. Any barrier between the gas and the path's start wasn't searched for in DFT.", "zero_point_terms": "They are harmonic, from the vibrations of 11 atoms at and around the reacting bonds, with all the others held. Each is for r²SCAN+rVV10's own states, and needn't suit a method whose value is between others.", "warnings": "The optimiser's points go through the program's interface for dynamics, which can warn of a trajectory's energy whenever the search jumps to an unrelated structure. A real change of electronic state at a given structure shows against its single point, and is then listed as a doubt."}, "known_errors": ["This sort of step missed our check against measurements. Against 3 measured activation energies of hydrides' and HCl's sticking on Si(001) and Ge(001), with zero-point terms added and the lowest of our mechanisms for each, r²SCAN+rVV10 was off by 0.33 eV on average (98% of their mean size), and too low in each. On the same structures the error was 0.26 eV (77%) in HSE06-D3(BJ), 0.21 eV (62%) in rev-vdW-DF2, 0.19 eV (57%) in RPBE. An apparent activation energy of sticking is only a rough measure of the saddle's energy from the gas.", "In 94 random steps of this kind, a second search with two to four times the tries found a path more than 0.1 eV lower, or one with no barrier, in 6, where barriers averaged 1.0 eV. Six slower ones hadn't ended, and neither search can find a mechanism that wasn't among its routes.", "On our structures, mostly of non-metals, VASP's single points repeated 133 of r²SCAN+rVV10's barriers to 0.008 eV on average (1% of their mean size), and 159 reaction energies to 0.012 eV (1%). A finer k-mesh moved such values by under 0.01 eV on average (under 1%), and by 0.17 eV at most.", "Energies are electronic ones, extrapolated to no smearing, with no zero-point, thermal or entropy terms and no spin–orbit coupling. They hold for this slab and coverage, and the slab's size wasn't varied for this case."], "doubts": ["Some of these results are doubtful; see the notes after them."], "reacting_bonds": {"site_and_mechanism": "SiHCl₂ goes to a surface Ge atom and H to the other", "bonds_to_form": ["Si145–Ge11", "H148–Ge12"], "bonds_to_break": ["Si145–H148"]}, "outcome": "One saddle was found on the path.", "values": [{"quantity": "barrier", "definition": "The energy of the saddle less that of the adsorbed complex. The path itself starts 0.05 eV above the latter, and no barrier between those two was calculated.", "eV": {"r²SCAN+rVV10": 0.55, "HSE06-D3(BJ)": 0.6, "rev-vdW-DF2": 0.66, "RPBE": 0.72}, "agreement": "The slab's 3 methods with dispersion span 0.11 eV, or 20% of r²SCAN+rVV10's value.", "zero_point_term_to_add_eV": {"r²SCAN+rVV10": -0.05}}, {"quantity": "saddle's energy from the gas", "definition": "The energy of the saddle less that of the reactants apart. It's negative where the saddle lies below the gas's level.", "eV": {"r²SCAN+rVV10": 0.14, "HSE06-D3(BJ)": 0.07, "rev-vdW-DF2": 0.31, "RPBE": 0.86}, "agreement": "The slab's 3 methods with dispersion agree on the sign, and span 0.24 eV, or 171% of r²SCAN+rVV10's value. RPBE, without dispersion, has the same sign as r²SCAN+rVV10.", "zero_point_term_to_add_eV": {"r²SCAN+rVV10": -0.04}}, {"quantity": "reverse barrier", "definition": "The energy of the saddle less that of the path's end.", "eV": {"r²SCAN+rVV10": 1.8, "HSE06-D3(BJ)": 1.87, "rev-vdW-DF2": 1.62, "RPBE": 1.62}, "agreement": "The slab's 3 methods with dispersion span 0.25 eV, or 14% of r²SCAN+rVV10's value.", "zero_point_term_to_add_eV": {"r²SCAN+rVV10": -0.04}}, {"quantity": "largest rise", "definition": "Each method's own largest rise from one state to a later one, between the reactants and the products, among the states that it calculated. In r²SCAN+rVV10 it's from the adsorbed complex to the saddle.", "eV": {"r²SCAN+rVV10": 0.55, "HSE06-D3(BJ)": 0.6, "rev-vdW-DF2": 0.66, "RPBE": 0.86}, "agreement": "The slab's 3 methods with dispersion span 0.11 eV, or 20% of r²SCAN+rVV10's value.", "zero_point_term_to_add_eV": {"r²SCAN+rVV10": -0.05}}, {"quantity": "adsorption energy", "definition": "The energy of the adsorbed complex less that of the reactants apart. It's negative where the gas binds, before it reacts. Only places near the reacting sites were searched.", "eV": {"r²SCAN+rVV10": -0.41, "HSE06-D3(BJ)": -0.53, "rev-vdW-DF2": -0.35, "RPBE": 0.14}, "agreement": "The slab's 3 methods with dispersion agree on the sign, and span 0.18 eV, or 44% of r²SCAN+rVV10's value. RPBE, without dispersion, has the opposite sign to r²SCAN+rVV10.", "zero_point_term_to_add_eV": {"r²SCAN+rVV10": 0.01}}, {"quantity": "reaction energy", "definition": "The energy of the path's end less that of the reactants apart. It's negative where the step releases energy. The product is the minimum in which this path ends, and may not be the lowest.", "eV": {"r²SCAN+rVV10": -1.66, "HSE06-D3(BJ)": -1.79, "rev-vdW-DF2": -1.31, "RPBE": -0.76}, "agreement": "The slab's 3 methods with dispersion agree on the sign, and span 0.48 eV, or 29% of r²SCAN+rVV10's value. RPBE, without dispersion, has the same sign as r²SCAN+rVV10.", "zero_point_term_to_add_eV": {"r²SCAN+rVV10": 0.0}}, {"quantity": "reaction energy to the lowest product found", "definition": "The same equation's energy, to the lowest product of a separate search over sites and conformers, which a learned potential proposed and DFT relaxed. No path to that product was calculated. This case's series take this value. Its route or site, before it relaxed: SiHCl₂ goes to a surface Ge atom and H to the other. In it Ge11 is bonded to Si145, Si27, Ge23 and Ge12; Ge12 is bonded to H148, Ge28, Ge24 and Ge11; Si145 is bonded to H149, Cl147, Cl146 and Ge11; H148 is bonded to Ge12. It's the lower of the two in r²SCAN+rVV10, but in RPBE the product of the plain reaction energy lies lower.", "eV": {"r²SCAN+rVV10": -1.75, "HSE06-D3(BJ)": -1.92, "rev-vdW-DF2": -1.41, "RPBE": -0.7}, "agreement": "The slab's 3 methods with dispersion agree on the sign, and span 0.51 eV, or 29% of r²SCAN+rVV10's value. RPBE, without dispersion, has the same sign as r²SCAN+rVV10."}], "rate_constants": {"about": "log₁₀ of rates in s⁻¹ over one saddle at one site, by harmonic transition-state theory. Each takes its method's energies, and r²SCAN+rVV10's quantum vibrations of the atoms that the zero-point terms cover, with those under 50 cm⁻¹ raised to that. The spread is that of the methods with dispersion. It isn't the whole error, since tunnelling, other paths, anharmonic motion and the other atoms' entropy are left out. None is given where a barrier is too low for the theory, or from a molecule that the method binds by under 3kT. They haven't been checked against measurements, and aren't rates of growth or etching.", "tables": [{"of": "From the gas over the saddle. It's for a free site and an ideal gas at 1 Torr, and holds while adsorbed molecules mostly desorb again. None is given where they would mostly fill the site.", "rates": [{"celsius": 400, "log10_per_second": {"r²SCAN+rVV10": -0.2, "HSE06-D3(BJ)": 0.3, "rev-vdW-DF2": -1.4, "RPBE": -5.6}, "spread_in_decades": 1.7}, {"celsius": 600, "log10_per_second": {"r²SCAN+rVV10": 0.2, "HSE06-D3(BJ)": 0.6, "rev-vdW-DF2": -0.7, "RPBE": -3.9}, "spread_in_decades": 1.3}, {"celsius": 800, "log10_per_second": {"r²SCAN+rVV10": 0.5, "HSE06-D3(BJ)": 0.8, "rev-vdW-DF2": -0.3, "RPBE": -2.9}, "spread_in_decades": 1.1}, {"celsius": 1000, "log10_per_second": {"r²SCAN+rVV10": 0.7, "HSE06-D3(BJ)": 1.0, "rev-vdW-DF2": 0.1, "RPBE": -2.1}, "spread_in_decades": 0.9}]}, {"of": "From the adsorbed complex over the saddle. The molecule can desorb instead, so this doesn't rank gases by how readily they react.", "rates": [{"celsius": 400, "log10_per_second": {"r²SCAN+rVV10": 8.0, "HSE06-D3(BJ)": 7.5, "rev-vdW-DF2": 7.1, "RPBE": null}, "spread_in_decades": 0.9}, {"celsius": 600, "log10_per_second": {"r²SCAN+rVV10": 8.8, "HSE06-D3(BJ)": 8.5, "rev-vdW-DF2": 8.2, "RPBE": null}, "spread_in_decades": 0.6}, {"celsius": 800, "log10_per_second": {"r²SCAN+rVV10": 9.4, "HSE06-D3(BJ)": 9.1, "rev-vdW-DF2": 8.8, "RPBE": null}, "spread_in_decades": 0.6}, {"celsius": 1000, "log10_per_second": {"r²SCAN+rVV10": 9.7, "HSE06-D3(BJ)": 9.5, "rev-vdW-DF2": 9.3, "RPBE": null}, "spread_in_decades": 0.4}]}, {"of": "Backwards from the path's end over the saddle.", "rates": [{"celsius": 400, "log10_per_second": {"r²SCAN+rVV10": -0.3, "HSE06-D3(BJ)": -0.8, "rev-vdW-DF2": 1.0, "RPBE": 1.0}, "spread_in_decades": 1.8}, {"celsius": 600, "log10_per_second": {"r²SCAN+rVV10": 2.7, "HSE06-D3(BJ)": 2.3, "rev-vdW-DF2": 3.8, "RPBE": 3.7}, "spread_in_decades": 1.5}, {"celsius": 800, "log10_per_second": {"r²SCAN+rVV10": 4.6, "HSE06-D3(BJ)": 4.3, "rev-vdW-DF2": 5.5, "RPBE": 5.4}, "spread_in_decades": 1.2}, {"celsius": 1000, "log10_per_second": {"r²SCAN+rVV10": 5.9, "HSE06-D3(BJ)": 5.7, "rev-vdW-DF2": 6.7, "RPBE": 6.6}, "spread_in_decades": 1.0}]}]}, "notes": ["Some of this surface's bare mixed dimers have Si up, as a row's tilts were started alternating. ", "HSE06-D3(BJ)'s values are less sure, since the program warned of the surface before the step, the saddle, the path's end and the adsorbed complex (dispersion reference change)."], "states": {"about": "All of these are r²SCAN+rVV10's, unless a key names another method. An atom's number is its place in the cell, and a bonded neighbour is any atom within about 1.3 times the sum of the covalent radii, which at a saddle can be a mere contact. Energies count from the surface before the step, with any arriving gas far away. An imaginary wavenumber is from DFT's curvature along a direction that the optimiser's model gave, so its size is a lower limit. Stiff vibrations are the harmonic ones above 1300 cm⁻¹, of the atoms around the reacting bonds alone. Bader's charges are left out where their basins were doubtful, and on a slab with covalent bonds between like atoms, where their signs can mislead. Löwdin's are on another scale, and are too positive by the electrons that their orbitals miss, as their mean shows. A slab's gap and edges are those of the whole thin slab at its k-points, surface states and underside included, so they aren't the material's own. Those points omit Γ, so they can overstate even the slab's gap, and serve only to compare states. Where a molecule has no bound empty level, its LUMO is a state of its box. The dipole is the whole cell's, and is positive where its positive end is on top.", "in_order": [{"state": "the surface before the step", "is": "a minimum", "bonded_neighbours_Å": {"Ge11": "Si27 2.46, Ge23 2.50, Ge12 2.51", "Ge12": "Ge24 2.40, Ge28 2.41, Ge11 2.51"}, "loewdin_charges_e": {"Ge11": -0.11, "Ge12": 0.21, "mean of all atoms": 0.03}, "gap_eV": {"r²SCAN+rVV10": 0.77, "HSE06-D3(BJ)": 1.16}, "band_edges_from_the_vacuum_eV": {"r²SCAN+rVV10": {"highest_filled": -5.24, "lowest_empty": -4.47}, "HSE06-D3(BJ)": {"highest_filled": -5.38, "lowest_empty": -4.22}}, "dipole_e_Å": -0.21}, {"state": "the arriving gas", "is": "a molecule of SiH₂Cl₂", "lengths_Å": {"Si145–H148": 1.47}, "stiff_vibrations_per_cm": [2268, 2280], "bonded_neighbours_Å": {"Si145": "H148 1.47, H149 1.47, Cl146 2.04, Cl147 2.04", "H148": "Si145 1.47"}, "loewdin_charges_e": {"Si145": 0.97, "H148": -0.08, "mean of all atoms": 0.07}, "homo_lumo_gap_eV": {"r²SCAN+rVV10": 7.38, "HSE06-D3(BJ)": 8.03}}, {"state": "the adsorbed complex", "is": "a minimum off the path, the lowest that was found with the gas whole, which may lie at another site", "energy_eV": -0.41, "lengths_Å": {"Si145–H148": 1.47, "Cl146–Ge12": 2.81, "Si145–Ge12": 3.73}, "stiff_vibrations_per_cm": [2271, 2299], "bonded_neighbours_Å": {"Ge12": "Ge24 2.41, Ge28 2.42, Ge11 2.54", "Si145": "H148 1.47, H149 1.47, Cl147 2.03, Cl146 2.08", "Cl146": "Si145 2.08", "H148": "Si145 1.47"}, "loewdin_charges_e": {"Ge12": 0.21, "Si145": 0.94, "Cl146": -0.15, "H148": -0.07, "mean of all atoms": 0.04}, "gap_eV": {"r²SCAN+rVV10": 0.77, "HSE06-D3(BJ)": 1.16}, "dipole_e_Å": 0.0}, {"state": "the path's start", "is": "a minimum", "energy_eV": -0.36, "lengths_Å": {"Si145–Ge11": 3.89, "H148–Ge12": 2.05, "Si145–H148": 1.51}}, {"state": "the saddle", "is": "a saddle", "energy_eV": 0.14, "lengths_Å": {"Si145–Ge11": 2.65, "H148–Ge12": 1.69, "Si145–H148": 1.71}, "angles_deg": {"H148–Si145–Ge11": 82, "Si145–H148–Ge12": 121}, "imaginary_wavenumber_per_cm": 121, "stiff_vibrations_per_cm": [1539, 2192], "bonded_neighbours_Å": {"Ge11": "Si27 2.40, Si145 2.65, Ge23 2.45, Ge12 2.50", "Ge12": "H148 1.69, Ge28 2.42, Ge24 2.42, Ge11 2.50, Si145 2.96", "Si145": "H149 1.48, H148 1.71, Cl146 2.05, Cl147 2.10, Ge11 2.65, Ge12 2.96", "H148": "Ge12 1.69, Si145 1.71"}, "loewdin_charges_e": {"Ge11": -0.16, "Ge12": 0.16, "Si145": 0.9, "H148": -0.06, "mean of all atoms": 0.04}, "gap_eV": {"r²SCAN+rVV10": 0.8, "HSE06-D3(BJ)": 1.19}, "dipole_e_Å": -0.45}, {"state": "the path's end", "is": "a minimum", "energy_eV": -1.66, "lengths_Å": {"Si145–Ge11": 2.36, "H148–Ge12": 1.54, "Si145–H148": 4.1}, "stiff_vibrations_per_cm": [2063, 2212], "bonded_neighbours_Å": {"Ge11": "Si145 2.36, Si27 2.38, Ge23 2.43, Ge12 2.48", "Ge12": "H148 1.54, Ge24 2.42, Ge28 2.42, Ge11 2.48", "Si145": "H149 1.48, Cl146 2.05, Cl147 2.06, Ge11 2.36", "H148": "Ge12 1.54"}, "loewdin_charges_e": {"Ge11": -0.07, "Ge12": 0.11, "Si145": 0.83, "H148": -0.01, "mean of all atoms": 0.04}, "gap_eV": {"r²SCAN+rVV10": 0.79, "HSE06-D3(BJ)": 1.18}, "dipole_e_Å": -0.32}]}, "structures": {"about": "Positions in Å of the reacting groups and the atoms that hold them, with the vacuum along +z. The slab is periodic in its plane, so two bonded atoms may be printed a cell apart. The minima and saddles are r²SCAN+rVV10's.", "the path's start": "Ge11 8.24 7.84 15.78; Ge12 10.64 7.71 14.98; Ge23 7.78 5.95 14.20; Ge24 11.50 5.61 14.17; Si27 7.83 9.55 14.06; Ge28 11.46 9.75 13.97; Si145 11.31 8.23 18.13; Cl146 10.74 6.38 18.76; Cl147 12.97 8.86 19.11; H148 11.71 8.08 16.68; H149 10.21 9.19 18.28", "the saddle": "Ge11 8.34 7.81 15.53; Ge12 10.78 7.72 15.02; Ge23 7.78 5.85 14.17; Ge24 11.49 5.58 14.13; Si27 7.82 9.61 14.03; Ge28 11.48 9.79 13.99; Si145 9.74 8.04 17.77; Cl146 9.26 6.15 18.41; Cl147 11.33 8.61 19.02; H148 11.04 7.85 16.68; H149 8.81 9.13 18.16", "the path's end": "Ge11 8.48 7.80 15.33; Ge12 10.96 7.75 15.33; Ge23 7.78 5.81 14.12; Ge24 11.46 5.68 14.16; Si27 7.84 9.65 13.97; Ge28 11.46 9.73 14.03; Si145 7.41 8.08 17.41; Cl146 8.05 6.67 18.75; Cl147 7.88 9.97 18.09; H148 11.45 7.83 16.78; H149 5.93 8.00 17.35"}, "notes_on_the_results": {"doubts": ["The program warned of the lowest product in HSE06-D3(BJ) (dispersion reference change)."]}, "run_times": ["relaxations with the learned potential PET-MAD and D3(BJ) (144 atoms): 55 s on 8 vCPUs (Intel Xeon).", "r²SCAN+rVV10 relaxation in our DFT code, with the learned potential PET-MAD choosing the steps, 10 runs (144 to 149 atoms): 97 to 375 s each on 16 vCPUs (AMD EPYC, Intel Xeon).", "r²SCAN+rVV10 single point in our DFT code, with a search for lower electronic states, 13 runs (144 to 149 atoms): 243 to 677 s each on 16 vCPUs (AMD EPYC, AMD EPYC 9755, Intel Xeon).", "search for the step's paths with the learned potential PET-MAD and D3(BJ), 2 runs (149 to 163 atoms): 1,802 to 2,864 s each on 16 vCPUs (Intel Xeon).", "r²SCAN+rVV10 relaxation of a molecule in our DFT code, with the learned potential PET-MAD choosing the steps (5 atoms): 17 s on 8 vCPUs (AMD EPYC).", "r²SCAN+rVV10 single point of a molecule in our DFT code, with a search for lower electronic states (5 atoms): 21 s on 8 vCPUs (AMD EPYC).", "r²SCAN+rVV10 search for saddles and their ends in our DFT code, with the learned potential PET-MAD choosing the steps (149 atoms): 1,998 s on 16 vCPUs (AMD EPYC).", "search for the lowest product with the learned potential PET-MAD and D3(BJ) (149 atoms): 270 s on 16 vCPUs (Intel Xeon).", "rev-vdW-DF2 single point in our DFT code, with a search for lower electronic states, 2 runs (144 to 149 atoms): 165 to 300 s each on 16 vCPUs (AMD EPYC, AMD EPYC 9755).", "RPBE single point in our DFT code, with a search for lower electronic states, 2 runs (144 to 149 atoms): 153 to 168 s each on 16 vCPUs (AMD EPYC, Intel Xeon).", "HSE06-D3(BJ) single point in our DFT code, with a search for lower electronic states (149 atoms): 33 s on one H100.", "rev-vdW-DF2 single point of a molecule in our DFT code, with a search for lower electronic states (5 atoms): 11 s on 8 vCPUs (AMD EPYC).", "RPBE single point of a molecule in our DFT code, with a search for lower electronic states (5 atoms): 7 s on 8 vCPUs (AMD EPYC).", "HSE06-D3(BJ) single point of a molecule in our DFT code, with a search for lower electronic states (5 atoms): 16 s on 8 vCPUs (AMD EPYC).", "HSE06-D3(BJ) single point in our DFT code, with a search for lower electronic states (144 atoms): 29 s on one H200.", "rev-vdW-DF2 single points on 3 structures in our DFT code, with a search for lower electronic states (149 atoms): 501 s on 16 vCPUs (AMD EPYC).", "RPBE single points on 3 structures in our DFT code, with a search for lower electronic states (149 atoms): 413 s on 16 vCPUs (AMD EPYC).", "HSE06-D3(BJ) single points on 3 structures in our DFT code, with a search for lower electronic states (149 atoms): 80 s on one H200.", "r²SCAN+rVV10 force constants by finite differences in our DFT code, 4 runs (144 to 149 atoms): 1,005 to 2,021 s each on 16 vCPUs (AMD EPYC).", "r²SCAN+rVV10 force constants by finite differences in our DFT code (5 atoms): 58 s on 8 vCPUs (AMD EPYC)."]}